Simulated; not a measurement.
{"formula": "In3GaAs4", "space_group": "P-43m", "property": "self-trapping of a carrier as a small polaron", "of": {"carrier": "hole"}, "method": {"name": "r²SCAN+rVV10 supercell at one k-point, searched from several distortions in PBEsol, with the carrier's self-interaction avoided by taking its energy from an orbital of the distorted, neutral cell and its forces from a run with a twentieth of it", "program": "VASP 6.6.1, with our DFT code for the permittivities", "known_error": "In 34 cases in oxides and halides, of which only three were free holes, it agreed with measurement on whether a carrier traps itself."}, "notes": ["A starting distortion around a single atom was calculated for As and In, and for no other element."], "caution": "The crystal's structure or ground state is in some doubt; see the notes after the results.", "values": {"trapping_energy_eV": 0.0}, "structure": {"cell": {"a": 5.973}, "sites": [["In", "3c", 0, 0.5, 0.5], ["Ga", "1a", 0, 0, 0], ["As", "4e", 0.2395, 0.2395, 0.2395]], "relaxed_in": "r²SCAN+rVV10", "starting_structure": "an ordered model of a disordered alloy, made by putting other elements into a structure from the Materials Project or the Crystallography Open Database and relaxing it with the learned potential PET-OMat"}, "ground_state": {"method": "r²SCAN+rVV10", "program": "our DFT code", "energy_above_hull_meV_per_atom": 15, "magnetic_order": "none"}, "notes_on_the_results": {"notes": ["The supercell has 48 atoms, and its images lie 10.3 Å apart. In that cell, at one mean-value k-point, away from Γ, VASP relaxed two starting distortions with PBEsol, in which none bound the hole, and then the likeliest of them with r²SCAN+rVV10. In r²SCAN+rVV10, at that k-point, the undistorted cell's highest filled orbital is 70% on As and 26% on In, counting only what lies within spheres about the atoms.", "No self-trapped hole was found. From the likeliest starting structure it spread too far to count as localised in both functionals, even when the forces that it exerts on the atoms were artificially increased. So the trapping energy is given as 0. A large polaron, wider than the cell, isn't ruled out.", "The remaining notes are on the crystal's structure and ground state.", "In r²SCAN+rVV10, a gap as narrow as this crystal's is often half the real one, or less."]}, "run_times": {"this_property": ["Our DFT code, r²SCAN single point, 2 runs (8 atoms): 9 s (54 k-points) and 15 s (256 k-points) on 4 vCPUs (Intel Xeon).", "Our DFT code, r²SCAN single point with band energies, 3 runs (8 atoms, 108 k-points): from 10 s (bands at 3 k-points) to 16 s (bands at 51 k-points) on 4 vCPUs, summing to 38 s.", "Our DFT code, r²SCAN DFPT permittivity and Born charges with their ground state (8 atoms, 54 k-points): 3.3 min on 4 vCPUs (Intel Xeon).", "Our DFT code, r²SCAN DFPT Γ-point phonons with their ground state (8 atoms, 54 k-points): 17 min on 4 vCPUs (Intel Xeon)."]}}